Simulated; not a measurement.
{"formula": "K3CrNp3S8", "space_group": "R-3m", "property": "orbital make-up of the electronic states", "method": {"name": "r²SCAN+rVV10, with Löwdin's projections of the states", "program": "our DFT code", "known_error": "In our tests on 61 crystals, our DFT code and VASP agreed within 0.05 eV on a centre and 1 point on a share nine times in ten, but another choice of orbitals often changes a share by 10 to 60% of itself, and typically moves a centre by 0.1 eV, or by 0.3 for an early metal's d and 0.7 for a metal's p."}, "notes": ["Our DFT code projects the states on free atoms' orbitals, made orthogonal by Löwdin's method, and our own script averages over energy, so counts and shares are approximate.", "A shell's centre is the mean energy of the middle 80% of its filled states, over all its element's atoms, and its marks are the means around their 10% and 90% points. Its count includes its share of the bonds, so a formally empty shell has one too.", "Energies are from the Fermi level, and states are counted down to −12 eV, or −17 for K 3p, Cr 3d, Np 6d and S 3p. A shell may have gaps between its marks, so its centre is a mean and needn't be a level. Weight in a distant band can pull a mark far out, and the centre too.", "In reality the 5f states of Np are much changed by spin–orbit coupling and by correlation, which are left out, so their figures are only a rough guide.", "Densities of states are of both spins, and are converged to about 5%, except beside narrow peaks and in dips. Those at the Fermi level are averaged over about 0.1 eV, so beside a steep edge they take in its tail.", "The empty d shell of K isn't projected on, though those of Ca, Sr and Ba are. So the other atoms' figures take in part of that weight, and can read up to about a fifth higher than they would beside one of those three.", "The rest of the states lies in shells that aren't named, such as most elements' outer s, or in no orbital, as between the atoms. Most metals' empty p shells aren't projected on, so their neighbours' counts and shares take in part of that weight.", "The d shell of Np is wide enough to take in part of the neighbours' states, so its weight in the filled states and at the Fermi level can be too high.", "The remaining notes are on the crystal's structure and ground state.", "A partly filled 5f shell has several states in r²SCAN, and a calculation can end in one that is up to 0.1 eV per atom above the lowest, with another gap and another ranking of the magnetic orders.", "The ground state's moments on neptunium are the spins alone, without the orbital moments that spin–orbit coupling brings. The real moments on neptunium, and their order, may be quite different, or they may vanish.", "r²SCAN puts the filled 5f levels of neptunium too high and the empty ones too low, which can close a gap, and then makes its magnetic order unreliable.", "Without a U, r²SCAN+rVV10 can turn an insulating sulfide or selenide with moments into a metal, as r²SCAN did GaV₄S₈ in our tests, though most such metals had no gap in HSE06 either.", "r²SCAN+rVV10 can give a metal moments that are too large, or that the real one lacks, and can choose the wrong order."], "caution": "The crystal's structure or ground state is in some doubt; see the notes after the results.", "values": {"filled_shells": {"K 3p": {"electrons_per_atom": 6.0, "centre_eV": -14.38, "lower_mark_eV": -14.6, "upper_mark_eV": -14.0}, "Cr 3d": {"electrons_per_atom": 4.6, "centre_eV": -2.8, "lower_mark_eV": -4.6, "upper_mark_eV": -1.7}, "Np 6d": {"electrons_per_atom": 2.1, "centre_eV": null, "lower_mark_eV": null, "upper_mark_eV": -2.3}, "Np 5f": {"electrons_per_atom": 4.0, "centre_eV": -1.03, "lower_mark_eV": -2.6, "upper_mark_eV": -0.4}, "S 3p": {"electrons_per_atom": 4.7, "centre_eV": -3.2, "lower_mark_eV": -4.5, "upper_mark_eV": -2.1}}, "states_at_the_fermi_level_per_eV_per_atom": 0.18, "mean_states_per_eV_per_atom_in_ranges_from_the_fermi_level": {"−1.5 to 0 eV": 0.49, "−0.3 to 0 eV": 0.16, "0 to 0.3 eV": 0.22, "0 to 1.5 eV": 0.55}, "shares_at_the_fermi_level_percent": {"Np 5f": 72, "S 3p": 16, "Np 6d": 9, "the rest": 2}, "states_at_the_fermi_level_per_eV_per_atom_of_its_element": {"Cr 3d": 0.011, "Np 6d": 0.08, "Np 5f": 0.65, "S 3p": 0.054}}, "structure": {"cell": {"a": 7.896, "c": 22.254}, "sites": [["K", "9d", 0.5, 0, 0.5], ["Cr", "3a", 0, 0, 0], ["Np", "9e", 0.5, 0, 0], ["S", "6c", 0, 0, 0.2633], ["S", "18h", 0.1539, 0.8461, 0.0634]], "relaxed_in": "r²SCAN+rVV10", "starting_structure": "a calculated one from the Alexandria database"}, "ground_state": {"method": "r²SCAN+rVV10", "program": "our DFT code", "energy_above_hull_meV_per_atom": 54, "magnetic_order": "ferromagnetic", "kind_of_order_is_decided_in_this_method": false}, "notes_on_the_results": {"notes": ["Part of Np 6d lies far down, among the s bands, which pull its lower mark down to −12.9 eV, and can pull its centre too, which comes out at −5.05 eV, so neither is given as a value.", "Within 1.5 eV of the Fermi level the density of states, per eV and atom and averaged over about 0.1 eV, is highest (1.51) at the upper end of that range. Unaveraged, it is under 0.002, as in a gap or a very light band, from about −1.58 to −1.13 eV.", "The remaining notes are on the crystal's structure and ground state.", "The magnetic order is undecided, since the lowest states are too close to rank with confidence.", "The Cr ions lie on a symmetry axis and, by a rough count from the net moment, may have their d level partly filled, and no run started from a Jahn–Teller distortion that alternates from ion to ion. So r²SCAN+rVV10 could have missed a gap that needs such a distortion, or an order of the orbitals or charges."]}, "run_times": {"this_property": ["Our DFT code, r²SCAN+rVV10 single point with density of states (15 atoms, 6×6×6 k-mesh, 10×10×10 k-mesh for the density of states, spin-polarised): 2.1 min on 16 vCPUs (Intel Xeon)."]}}